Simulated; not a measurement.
{"formula": "Cs3Cd2Br3Cl4", "space_group": "Immm", "property": "refractive index and optical absorption", "method": {"name": "r²SCAN+rVV10 by independent particles, moved to HSE06's gap, without excitons, local fields, phonons or spin–orbit coupling", "program": "dft", "known_error": "In our tests on 54 crystals with direct gaps over 1.2 eV, it missed the refractive index measured below the gap by 3% on average, while Abbe numbers were about a quarter too high, and absorption near the edge was often only half the measured."}, "notes": ["The onsets share the error of HSE06's gap. In our tests on 31 oxides and halides of Zn, Cd, Ga, In, Ge, Sn or Sb, HSE06's gap was nearly always narrower than the measured one, by 0.55 eV on average.", "The remaining notes are on the crystal's structure and ground state.", "The gap of a halide in r²SCAN+rVV10 is typically 25 to 35% too narrow, by our tests."], "caution": "Some of these results are doubtful; see the notes after them.", "values": {"refractive_index_at_long_wavelengths": 1.79, "electronic_permittivity": 3.19, "refractive_index_at_589_nm": 1.83, "refractive_index_at_589_nm_by_polarisation": {"along a": 1.8, "along b": 1.84, "along c": 1.83}, "birefringence_at_long_wavelengths": 0.032, "birefringence_at_589_nm": 0.04, "abbe_number": 25, "onset_of_direct_absorption_at_1_per_μm_eV": 3.51, "onset_above_band_gap_eV": 0.43, "onset_of_direct_absorption_at_10_per_μm_eV": 5.34, "direct_absorption_at_589_nm_per_μm": 0, "efficiency_of_an_ideal_solar_cell_0.5_μm_thick_by_direct_absorption_percent": 1.0}, "structure": {"cell": {"a": 5.252, "b": 5.459, "c": 27.812}, "sites": [["Cs", "2a", 0, 0, 0], ["Cs", "4i", 0, 0, 0.1835], ["Cd", "4i", 0, 0, 0.3991], ["Br", "2c", 0.5, 0.5, 0], ["Br", "4j", 0.5, 0, 0.0947], ["Cl", "4i", 0, 0, 0.3066], ["Cl", "4j", 0.5, 0, 0.4024]], "relaxed_in": "r²SCAN+rVV10", "starting_structure": "a calculated one from the Alexandria database"}, "ground_state": {"method": "r²SCAN+rVV10", "program": "dft", "energy_above_hull_meV_per_atom": 24, "magnetic_order": "none"}, "notes_on_the_results": {"notes": ["Every transition is moved up by 0.64 eV, which makes the least direct gap 3.47 eV, as in HSE06. The band gap in HSE06 is 3.08 eV, and without phonons nothing is absorbed between the two.", "The transition across r²SCAN+rVV10's least direct gap, at Γ, is weak: its Kane energy 2|p|²/m is 0.77 eV, as a mean over polarisations (0.00 along a, 2.3 along b and 0.00 along c). The first transition at that point whose mean Kane energy is 1 eV or more lies 0.23 eV higher.", "Some polarisation reaches 1 per μm at 3.48 eV, and at 3.71 eV all of them do, a spread of 0.23 eV. By axis, it is first reached at 3.56 eV along a, 3.48 eV along b and 3.71 eV along c.", "Up to 10 eV, the mean ε₂, smoothed by 0.1 eV, has a peak of 3.8 at 9.4 eV.", "Sunlight (AM1.5G) offers 1.5 mA/cm² above the band gap of 3.08 eV, of which a film 500 nm thick on a mirror, with no reflection at its front, absorbs 0.4 by direct transitions. With only the radiative loss of a perfect absorber with that gap, a film's efficiency would be 1.0%. With so indirect a gap a real film also absorbs with a phonon's help, as silicon does, and could be far more efficient.", "Spin–orbit coupling, which is left out, narrows the band gap by 0.05 eV, and may move the onsets by as much."]}, "run_times": {"this_property": ["HSE06 single point with band energies (12 atoms, 25 k-points, bands at 7 k-points): 17 s on 16 vCPUs (Intel Xeon).", "r²SCAN+rVV10 single point with independent-particle optics (12 atoms, 49 k-points, 127 bands, k·p interpolation between the k-points): 75 s on 4 vCPUs (Intel Xeon).", "r²SCAN+rVV10 single point with independent-particle optics (12 atoms, 49 k-points, 1 k-point for the optics, 29 empty bands): 36 s on 4 vCPUs (Intel Xeon).", "Together these used 12 vCPU-minutes."]}}